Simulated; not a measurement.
{"material": "Two layers of Bi₂SeTe₂, parallel", "series": ["One layer on Bi₂SeTe₂, parallel, on a common lattice: the upper layer changes", "Bi₂SeTe₂ on one layer, parallel, on a common lattice: the lower layer changes", "Bilayers of one compound, of Bi₂Se₃'s type, with a centre of inversion: the compound changes"], "method": "Plane-wave PAW DFT in VASP, with static nuclei and a dipole correction, for a free-standing stack. It's relaxed in r²SCAN+rVV10 at 380 eV and 9×9 k-points, and again in each of rev-vdW-DF2, optB86b-vdW and LDA, on that method's own lattice. The lattice is the lone layer's. HSE06-D3(BJ) gives single points on the r²SCAN+rVV10 structures, at 350 eV and 6×6 k-points. Levels are generalised Kohn–Sham ones, on the mesh and the lines of symmetry, or for HSE06 on its mesh and at the main method's edges and valleys. Spin–orbit coupling is left out unless it's named, and starts with spin were tried in r²SCAN+rVV10. Each layer's type of structure is assumed, and it may never have been made in that form. The whole upper layer is shifted along the cell's long diagonal, and at each shift only its mean place in the plane is held. Each stacking keeps its symmetry, which in the hollows is threefold. Barriers and stresses are read from a Fourier series through those energies and slopes. Real bilayers switch by moving their walls, so the barrier gives no coercive field. The FFT grids are set by hand, so that compared runs share them, and VASP warns wherever one is under its accurate size.", "definitions": "In the eclipsed stacking the facing anions lie over each other, and the hollow ones are a third and two thirds of the cell's long diagonal from it. A stacking's letters are its planes' sites from the bottom, with capitals for the anions and a space between layers. Two layers are parallel if the sites run the same way from the first plane of each to its second. The binding energy is against the layers alone on the same lattice, per area of one interface, and a spacing is between the facing planes of atoms.", "known_errors": ["Against measurements, r²SCAN+rVV10's mean absolute error, as a share of their mean, is 16% for the steps of BN's and four dichalcogenides' parallel stacks of 2 to 6 layers (chiefly Wang et al., arXiv:2108.07659, and Cao et al., arXiv:2407.20303; 14 values, mostly too low; 18% in changes between like cases, with 13 of 16 the right way; mark met); 2.8% for a BN bilayer's steps up to 1.7 GPa (arXiv:2609.30491; 5 values, mostly too high; 13% in changes between like cases, with 10 of 10 the right way; mark met); 6% for the splittings at K between the layers of WSe₂ (2 values; 36% in changes between like cases, with 1 of 1 the right way; mark met); 7% for bilayers' shear modes (10 values, mostly too low; 29% in changes between like cases, with 4 of 4 the right way; mark met); 6% for their breathing modes (7 values, mostly too low; 48% in changes between like cases, with 5 of 5 the right way; mark met); 51% for a shear wall's width in WS₂ (Weston et al., arXiv:1911.12664, who don't define it; 1 value, too high; mark missed); 0.3% for hexagonal layers' lattice constants, against their bulk crystals' (11 values, mostly too high; 2.2% in changes between like cases, with 53 of 53 the right way; mark met); 1.6% for the distances between layers' middles, against their bulk crystals' (13 values, mostly too high; 3.4% in changes between like cases, with 67 of 67 the right way; mark met). The marks are our own, and were set beforehand.", "Barriers and binding energies weren't checked against measurements. In an early sample of these bilayers, the bridge's energy differs from the RPA's by 6% (40 cases, and 30% at worst) in r²SCAN+rVV10, and by 77% (40 cases, mostly above, and 124% at worst) in HSE06-D3(BJ). Neither the RPA nor HSE06-D3(BJ) has its own spacings, on which that energy depends steeply.", "The LDA has no long-range dispersion. Its binding energies in an early sample of bilayers differ from r²SCAN+rVV10's by 34% (144 cases, mostly below, and 50% at worst).", "In an early sample, Quantum ESPRESSO differs from VASP by 7% (47 cases, mostly below, and at worst −9.9 against +1.9 mV) in the step, and 11% (56 cases, mostly below, and 18% at worst) in the bridge's energy. Each such percentage is the sum of the differences' sizes over the sum of the values'. A later case can differ by more than the sample's worst.", "A Janus layer's own step differs between the codes through Quantum ESPRESSO's potentials, which were made for PBE. In one MoSSe layer its step is 11% under VASP's with PseudoDojo's and 5% over with SG15's, while harder potentials move VASP's by under 2%.", "Band edges and gaps weren't checked against measurements. These methods' gaps, HSE06's included, are usually under a free layer's quasiparticle gap.", "That coupling would move an edge on those atoms by tenths of an eV, and usually narrow the gap."], "layers_from_the_bottom": [{"layer": "Bi₂SeTe₂", "structure": "of Bi₂Se₃'s type", "r²SCAN+rVV10": {"own_lattice_constant_A": 4.285, "strain_percent": 0.0, "size_of_its_own_step_V": 0.0}}], "symmetry": "The pair has a centre of inversion at every shift, so no stacking has a dipole, and it isn't a sliding ferroelectric.", "lattice_constant_A": {"r²SCAN+rVV10": 4.285, "rev-vdW-DF2": 4.295, "optB86b-vdW": 4.285, "LDA": 4.226}, "binding_energy_in_the_lower_hollow_meV_per_A2": {"r²SCAN+rVV10": 18.37, "LDA": 17.73}, "stackings": {"first hollow": {"sites": "AbCaB CaBcA", "spacing_A": {"r²SCAN+rVV10": 3.107, "rev-vdW-DF2": 2.877, "optB86b-vdW": 2.881, "LDA": 2.679}, "upward_force_left_on_the_upper_layer_eV_per_A_per_cell": {"HSE06-D3(BJ)": -0.2}, "shear_mode_of_rigid_layers_per_cm": {"r²SCAN+rVV10": 11.2, "optB86b-vdW": 13.5, "LDA": 16.5}, "breathing_mode_of_rigid_layers_per_cm": {"r²SCAN+rVV10": 16.4, "rev-vdW-DF2": 18.1, "optB86b-vdW": 18.0, "LDA": 21.9}, "gap_eV": {"r²SCAN+rVV10": 0.839, "rev-vdW-DF2": 0.527, "optB86b-vdW": 0.554, "LDA": 0.428, "HSE06": 1.014}, "valence_and_conduction_edges_against_the_vacuum_above_eV": {"r²SCAN+rVV10": [-5.382, -4.544], "rev-vdW-DF2": [-5.307, -4.78], "optB86b-vdW": [-5.258, -4.704], "LDA": [-5.227, -4.799], "HSE06": [-5.512, -4.498]}, "their_places": {"r²SCAN+rVV10": ["0.08 of the way from Γ to K, with 50% and 50% on the layers from the bottom", "Γ, with 50% and 50% on the layers from the bottom"], "HSE06": ["0.08 of the way from Γ to K, with 50% and 50% on the layers from the bottom", "Γ, with 50% and 50% on the layers from the bottom"]}}, "second hollow": {"sites": "AbCaB AbCaB", "energy_over_the_first_hollow_meV_per_cell": {"r²SCAN+rVV10": 16.17, "HSE06-D3(BJ)": 53.57}, "spacing_A": {"r²SCAN+rVV10": 3.28, "rev-vdW-DF2": 3.136, "optB86b-vdW": 3.13, "LDA": 2.966}, "upward_force_left_on_the_upper_layer_eV_per_A_per_cell": {"HSE06-D3(BJ)": -0.163}, "shear_mode_of_rigid_layers_per_cm": {"r²SCAN+rVV10": 8.5, "optB86b-vdW": 8.9, "LDA": 9.5}, "breathing_mode_of_rigid_layers_per_cm": {"r²SCAN+rVV10": 17.4, "rev-vdW-DF2": 18.2, "optB86b-vdW": 18.4, "LDA": 20.8}, "gap_eV": {"r²SCAN+rVV10": 0.91, "rev-vdW-DF2": 0.619, "optB86b-vdW": 0.643, "LDA": 0.515, "HSE06": 1.09}, "valence_and_conduction_edges_against_the_vacuum_above_eV": {"r²SCAN+rVV10": [-5.444, -4.535], "rev-vdW-DF2": [-5.385, -4.766], "optB86b-vdW": [-5.335, -4.692], "LDA": [-5.3, -4.785], "HSE06": [-5.577, -4.487]}, "their_places": {"r²SCAN+rVV10": ["0.08 of the way from Γ to K, with 50% and 50% on the layers from the bottom", "Γ, with 50% and 50% on the layers from the bottom"], "HSE06": ["0.08 of the way from Γ to K, with 50% and 50% on the layers from the bottom", "Γ, with 50% and 50% on the layers from the bottom"]}}, "bridge": {"sites": "midway between the hollows", "energy_over_the_first_hollow_meV_per_cell": {"r²SCAN+rVV10": 32.38, "LDA": 65.54, "HSE06-D3(BJ)": 72.26}, "spacing_A": {"r²SCAN+rVV10": 3.344, "LDA": 2.999}, "upward_force_left_on_the_upper_layer_eV_per_A_per_cell": {"HSE06-D3(BJ)": -0.163}}, "eclipsed": {"sites": "AbCaB BcAbC", "energy_over_the_first_hollow_meV_per_cell": {"r²SCAN+rVV10": 118.08, "LDA": 163.26, "HSE06-D3(BJ)": 230.97}, "spacing_A": {"r²SCAN+rVV10": 4.013, "rev-vdW-DF2": 3.877, "optB86b-vdW": 3.874, "LDA": 3.74}, "upward_force_left_on_the_upper_layer_eV_per_A_per_cell": {"HSE06-D3(BJ)": -0.115}}}, "sliding_between_the_hollows": {"methods_agree_on_the_lower_hollow": "yes", "barrier_from_the_lower_hollow_meV_per_cell": {"r²SCAN+rVV10": 32.64, "LDA": 68.05}, "barrier_from_the_lower_hollow_meV_per_A2": {"r²SCAN+rVV10": 2.052, "LDA": 4.399}, "barrier_from_the_higher_hollow_meV_per_cell": {"r²SCAN+rVV10": 16.47, "LDA": 13.58}, "largest_shear_stress_out_of_the_lower_hollow_MPa": {"r²SCAN+rVV10": 405.0, "LDA": 837.0}}, "r²SCAN+rVV10_along_the_long_diagonal": {"shift_from_the_eclipsed_stacking_A": [0.0, 1.237, 2.474, 3.093, 3.711, 4.33, 4.948, 6.186], "energy_meV_per_cell": [118.08, 79.43, 0.0, 17.85, 32.38, 26.5, 16.17, 79.91], "spacing_A": [4.013, 3.677, 3.107, 3.225, 3.344, 3.328, 3.28, 3.694]}, "r²SCAN+rVV10_structure_in_the_first_hollow": {"cell_A": [[3.7113, -2.1427, 0.0], [3.7113, 2.1427, 0.0], [0.0, 0.0, 32.0]], "fractional_positions": {"Te": "0.0000 0.0000 0.2247; 0.3333 0.3333 0.4515; 0.6667 0.6667 0.5485; 0.0000 0.0000 0.7753", "Bi": "0.3333 0.3333 0.2798; 0.0000 0.0000 0.3962; 0.0000 0.0000 0.6038; 0.6667 0.6667 0.7202", "Se": "0.6667 0.6667 0.3380; 0.3333 0.3333 0.6620"}}, "run_times": ["r²SCAN+rVV10 relaxation in VASP, 3 runs (5 atoms): 158 to 699 s each on 8 vCPUs (AMD EPYC).", "r²SCAN+rVV10 relaxation in VASP, 8 runs (10 atoms): 264 to 1,245 s each on 16 vCPUs (AMD EPYC).", "r²SCAN+rVV10 single point and bands in VASP, 2 runs (10 atoms): 268 to 336 s each on 32 vCPUs (AMD EPYC, Intel Xeon).", "r²SCAN+rVV10 single points in VASP, 2 runs (10 atoms): 568 to 720 s each on 16 vCPUs (AMD EPYC, Intel Xeon).", "rev-vdW-DF2 relaxation in VASP, 5 runs (5 to 10 atoms): 72 to 596 s each on 8 vCPUs (AMD EPYC, Intel Xeon).", "rev-vdW-DF2 relaxation in VASP, 5 runs (10 atoms): 408 to 1,213 s each on 16 vCPUs (AMD EPYC, Intel Xeon).", "rev-vdW-DF2 single point and bands in VASP, 2 runs (10 atoms): 174 to 175 s each on 16 vCPUs (AMD EPYC).", "rev-vdW-DF2 single point and bands with spin–orbit coupling in VASP, 2 runs (10 atoms): 569 to 593 s each on 32 vCPUs (AMD EPYC).", "rev-vdW-DF2 single points in VASP, 2 runs (10 atoms): 608 to 648 s each on 8 vCPUs (AMD EPYC, Intel Xeon).", "optB86b-vdW relaxation in VASP, 5 runs (5 to 10 atoms): 70 to 667 s each on 8 vCPUs (AMD EPYC, Intel Xeon).", "optB86b-vdW relaxation in VASP, 5 runs (10 atoms): 311 to 1,061 s each on 16 vCPUs (AMD EPYC, Intel Xeon).", "optB86b-vdW single point and bands in VASP, 2 runs (10 atoms): 165 to 217 s each on 16 vCPUs (AMD EPYC).", "optB86b-vdW single points in VASP, 2 runs (10 atoms): 442 to 603 s each on 8 vCPUs (AMD EPYC, Intel Xeon).", "LDA relaxation in VASP, 5 runs (5 to 10 atoms): 43 to 445 s each on 8 vCPUs (AMD EPYC, Intel Xeon).", "LDA relaxation in VASP, 5 runs (10 atoms): 380 to 758 s each on 16 vCPUs (AMD EPYC, Intel Xeon).", "LDA single point and bands in VASP, 2 runs (10 atoms): 139 to 155 s each on 16 vCPUs (AMD EPYC, Intel Xeon).", "LDA single points in VASP, 2 runs (10 atoms): 544 to 568 s each on 8 vCPUs (AMD EPYC).", "HSE06-D3(BJ) single point in VASP, 4 runs (10 atoms): 793 to 2,056 s each on 32 vCPUs (AMD EPYC, Intel Xeon).", "r²SCAN+rVV10 single points with spin in VASP, 2 runs (10 atoms): 627 to 766 s each on 16 vCPUs (AMD EPYC).", "r²SCAN+rVV10 single points of the layers, together and alone, in VASP, 2 runs (10 atoms): 214 to 321 s each on 16 vCPUs (AMD EPYC, Intel Xeon).", "r²SCAN+rVV10 relaxation in VASP (10 atoms): 528 s on 32 vCPUs (AMD EPYC)."]}